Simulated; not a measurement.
{"material": "ZrO2 with Gd on 6.25% of the cation sites and compensating vacancies on 1.56% of the O sites, as a (001) film at +2% biaxial strain", "series": ["Fluorite oxides with 2 Gd on cation sites and 1 anion vacancy, in a cell of 32 formula units, as a (001) film at +2% strain: the host changes", "ZrO2 with 2 X on cation sites and 1 anion vacancy, in a cell of 32 formula units, as a (001) film at +2% strain: the element X changes", "ZrO2 with 2 Gd on cation sites and 1 anion vacancy, in a cell of 32 formula units, as a (001) film: the strain changes", "ZrO2 with 2n Gd on cation sites and n anion vacancies, in a cell of 32 formula units, as a (001) film at +2% strain: the number n changes"], "method": "Plane-wave PAW DFT in our DFT code, with static nuclei, in a neutral periodic cell of 32 formula units, Zr30Gd2O63. Structures were searched with the learned potential PET-MAD, which also proposed the steps, and relaxed on r²SCAN+rVV10's forces at the k-point (¼, ¼, ¼). Values in r²SCAN, PBEsol and LDA are each relaxed again in that functional, on its own lattice, and HSE06's are single points on the r²SCAN+rVV10 structures. Energies, gaps and charges are taken on four k-points that include Γ, after a search for lower electronic states, which also tries spin in the main method, and in the others if the gap is narrow. A gap is between the last filled and the first empty level there, a defect's included. The smooth cutoff is centred at 570 eV, or 510 eV in HSE06. The film is a bulk cell with no surfaces, whose plane is held at this strain from the same composition's stress-free polar phase (positive is tensile). It can stretch and shear out of that plane. The polar phase's long axis is a, its polar and spacer layers alternate along b, and its polar axis is c. Space groups are those of the pure oxides. The starting state was tested for a plateau by relaxing its atoms further, towards 0.001 eV/Å, and then its cell if they moved, and any fall of over 0.5 meV per formula unit was kept. The reversed states and any minimum on a route weren't tested so. The cations are in one fixed quasi-random arrangement. The 4f shell of Gd is held in the core. Coordinations are Hoppe's effective ones, with their weighted bond lengths. The dopants' and vacancies' sites aren't searched again in the reversed state, so it can differ in energy. Uniform reversal is a climbing elastic band on which the rows of anions along c are held in step, as is the ions' net shift along a and b. The atoms are otherwise free. A barrier is its top over the starting state. That top wasn't tested for a second unstable direction, so a lower way may lie beside it. The polarisation is half the charge that a reversal moves along c, by Berry phases. Those phases, and the images' and the reversed state's energies, are at (¼, ¼, ¼). The steepest slope is the field along c at which the band's own path would run downhill throughout. Nothing is relaxed in a field, so it only estimates the intrinsic coercive field. Real films switch by nuclei and moving walls, at lower fields. The free path holds no atoms, and its barrier depends on the cell's size. It was searched with PET-MAD, on which its way between the saddles rests. The other methods have only the saddle that is highest in the main one.", "known_errors": ["The checks against measurements give mean differences, for r²SCAN+rVV10 unless another method is named. Our marks were set beforehand. A value's is in brackets, and changes between compositions or stresses have to be within 50% of their size, with 80% going the right way.", "The polarisation by the tetragonal route, against spontaneous ones inferred from Y-doped HfO2 films: 12% off on 3 values (mark 20%). This met our marks.", "That polarisation, against √3 times the remanent one of (111) HfO2 films with Ce, Y or Zr: 2.1 times as large on 5 values (mark 20%); the changes are 46% off; 2 of 2 go the right way. This missed our marks. A remanent value counts only the part of a film that is polar and switches.", "The steepest slope of a uniform reversal's energy against its polarisation, on the route where it's least, against the coercive fields along c of (111) HfO2 films with Ce, Y or Zr: 7.7 times as large on 5 values (mark 50%). This missed our marks. Films switch by nuclei and moving walls.", "Barriers have no measured values. Other dopants weren't checked, nor the effects of vacancies or strain.", "VASP's r²SCAN+rVV10 differs by 4% on 22 barriers (of 74 meV per formula unit on average).", "In undoped crystals, on 24 barriers (of 106 meV per formula unit on average), the differences from the RPA are 5% for r²SCAN+rVV10, 7% for r²SCAN, 5% for PBEsol, 9% for LDA and 12% for HSE06.", "The free path is searched twice, the second time harder, and the lower sound one is kept. ", "Our DFT code warns that the Berry phases' mesh is coarse, but 2×2×4 k-points changed 15 polarisations by 0.3% at most.", "Another quasi-random arrangement of the dopants changed 48 uniform barriers by 11% on average, and 37 meV per formula unit at most."], "doubts": ["Some of these results are doubtful; see the notes after them."], "starting_state": {"r²SCAN+rVV10": {"a_b_c_A": [5.382, 5.19, 5.063], "angles_deg": [89.6, 89.7, 90.0], "volume_per_cation_site_A3": 35.36, "by_element": {"Gd": {"coordination": 6.9, "bond_A": 2.342, "bader_charge_e": 2.22}, "Zr": {"coordination": 6.5, "bond_A": 2.153, "bader_charge_e": 2.69}, "O": {"coordination": 3.3, "bond_A": 2.16, "bader_charge_e": -1.35}}, "mean_anion_shifts_from_fluorite_A": {"tetragonal_along_a": 0.357, "polar_along_c": 0.243, "antipolar_along_c": 0.241}, "mean_stress_in_the_plane_GPa": 7.7}, "gap_eV": {"r²SCAN+rVV10": 3.88, "HSE06": 4.97}}, "uniform_reversal": {"by the tetragonal structure": {"motion": "The threefold oxygens go back through their fluorite sites, and the same layers end polar.", "barrier_meV_per_formula_unit": {"r²SCAN+rVV10": 25.5, "LDA": 29.0, "HSE06": 24.1}, "polarisation_uC_per_cm2": {"r²SCAN+rVV10": 41.1, "r²SCAN": 38.4, "PBEsol": 42.4, "LDA": 45.5}, "steepest_slope_as_a_field_there_and_back_MV_per_cm": {"r²SCAN+rVV10": [5.9, 4.7]}, "reversed_state's_energy_meV_per_formula_unit": {"r²SCAN+rVV10": 12.7, "r²SCAN": 11.7, "PBEsol": 11.6, "LDA": 12.7}, "no_field": "In r²SCAN, PBEsol and LDA the band takes another way, or is too irregular for one.", "r²SCAN+rVV10": {"tetragonal_minimum": "none, so the band may pass by other structures", "anions'_mean_travel_against_the_cations_A": 0.483, "effective_charge_of_an_anion_over_that_travel_e": -1.9, "images": {"charge_switched_uC_per_cm2": [0.0, 7.8, 17.3, 31.8, 35.5, 43.3, 41.8, 48.9, 55.3, 62.0, 69.8, 76.4, 82.1], "energy_meV_per_formula_unit": [0.0, 6.3, 17.4, 19.1, 19.6, 17.5, 19.2, 19.7, 23.5, 25.3, 22.5, 16.0, 12.7], "largest_force_left_eV_per_A": 0.06}}, "top": {"r²SCAN+rVV10": {"a_b_c_A": [5.382, 5.19, 5.071], "angles_deg": [91.0, 89.3, 90.0], "volume_per_cation_site_A3": 35.4, "by_element": {"Gd": {"coordination": 7.3, "bond_A": 2.35, "bader_charge_e": 2.23}, "Zr": {"coordination": 6.0, "bond_A": 2.135, "bader_charge_e": 2.69}, "O": {"coordination": 3.1, "bond_A": 2.144, "bader_charge_e": -1.35}}, "mean_anion_shifts_from_fluorite_A": {"tetragonal_along_a": 0.333, "polar_along_c": -0.116, "antipolar_along_c": -0.108}, "mean_stress_in_the_plane_GPa": 6.8}, "gap_eV": {"r²SCAN+rVV10": 4.15, "HSE06": 5.25}}}, "with the layers changing roles": {"motion": "The spacer layers turn polar as the polar ones turn into spacers. Halfway is the Pbcn structure, or the tetragonal one where the antipolar shift vanishes.", "barrier_meV_per_formula_unit": {"r²SCAN+rVV10": 14.9, "r²SCAN": 9.8, "PBEsol": 13.2, "HSE06": 6.2}, "HSE06_along_the_band": {"about": "The r²SCAN+rVV10 top is image 5, where the start is 0. HSE06 was run on each inner image whose r²SCAN+rVV10 energy over the start is positive and exceeds 80% of HSE06's at that top, and its highest counts as its top. Its own path wasn't relaxed.", "energy_by_image_meV_per_formula_unit": {"2": 3.5, "3": 6.0, "4": 6.2, "5": 5.3, "6": -1.1, "7": -6.3, "8": -11.6, "22": -10.5, "23": -7.6, "24": -5.8}}, "polarisation_uC_per_cm2": {"r²SCAN+rVV10": 40.8, "r²SCAN": 38.1, "PBEsol": 41.6, "LDA": 44.6}, "steepest_slope_as_a_field_there_and_back_MV_per_cm": {"r²SCAN+rVV10": [19.3, 18.7], "r²SCAN": [22.1, 20.3], "PBEsol": [22.1, 21.6]}, "reversed_state's_energy_meV_per_formula_unit": {"r²SCAN+rVV10": -2.1, "r²SCAN": -3.6, "PBEsol": -1.4, "LDA": 1.1}, "no_field": "In LDA the band takes another way, or is too irregular for one.", "antipolar_shift_near_halfway_A": {"r²SCAN+rVV10": 0.24, "r²SCAN": 0.24, "PBEsol": 0.24, "LDA": 0.23}, "r²SCAN+rVV10": {"note": "A structure on the way lies below both polar states, so they're only metastable against it.", "anions'_mean_travel_against_the_cations_A": 0.482, "effective_charge_of_an_anion_over_that_travel_e": -1.9, "images": {"charge_switched_uC_per_cm2": [0.0, 2.9, 5.8, 9.2, 12.3, 13.0, 17.2, 22.0, 25.1, 28.3, 31.5, 34.8, 37.5, 40.2, 42.5, 44.5, 45.7, 49.0, 52.2, 55.5, 59.1, 62.7, 66.2, 69.6, 72.6, 75.5, 78.6, 81.6], "energy_meV_per_formula_unit": [0.0, 2.3, 7.1, 12.1, 14.8, 14.9, 11.6, 9.3, 6.2, 1.4, -5.0, -12.2, -19.3, -27.7, -37.7, -42.3, -34.7, -23.6, -14.5, -6.7, -0.4, 3.4, 5.1, 5.3, 4.7, 2.4, -0.5, -2.1], "largest_force_left_eV_per_A": 0.07}}, "top": {"r²SCAN+rVV10": {"a_b_c_A": [5.382, 5.19, 5.091], "angles_deg": [89.7, 92.3, 90.0], "volume_per_cation_site_A3": 35.52, "by_element": {"Gd": {"coordination": 6.9, "bond_A": 2.339, "bader_charge_e": 2.22}, "Zr": {"coordination": 6.2, "bond_A": 2.137, "bader_charge_e": 2.69}, "O": {"coordination": 3.2, "bond_A": 2.146, "bader_charge_e": -1.35}}, "mean_anion_shifts_from_fluorite_A": {"tetragonal_along_a": 0.363, "polar_along_c": 0.168, "antipolar_along_c": 0.222}, "mean_stress_in_the_plane_GPa": 5.4}, "gap_eV": {"HSE06": 5.2}}}, "across the cation planes": {"motion": "The threefold oxygens go on through a plane of cations, by the Pbcm structure. That moves charge the opposite way to the other two routes.", "barrier_meV_per_formula_unit": {"r²SCAN+rVV10": 150.5, "r²SCAN": 168.5, "PBEsol": 152.2, "LDA": 140.8, "HSE06": 191.7}, "polarisation_uC_per_cm2": {"r²SCAN+rVV10": 69.8, "r²SCAN": 71.7, "PBEsol": 69.2, "LDA": 67.9}, "steepest_slope_as_a_field_there_and_back_MV_per_cm": {"r²SCAN+rVV10": [15.0, 13.7], "r²SCAN": [16.1, 14.9], "PBEsol": [15.6, 14.4], "LDA": [15.4, 13.9]}, "reversed_state's_energy_meV_per_formula_unit": {"r²SCAN+rVV10": 14.1, "r²SCAN": 13.7, "PBEsol": 12.4, "LDA": 12.9}, "r²SCAN+rVV10": {"anions'_mean_travel_against_the_cations_A": 0.758, "effective_charge_of_an_anion_over_that_travel_e": -2.06, "images": {"charge_switched_uC_per_cm2": [0.0, 8.2, 18.5, 32.7, 50.8, 70.9, 90.1, 107.3, 121.2, 131.4, 139.5], "energy_meV_per_formula_unit": [0.0, 7.6, 34.9, 81.4, 129.4, 150.2, 130.9, 87.3, 45.7, 21.1, 14.1], "largest_force_left_eV_per_A": 0.05}}, "top": {"r²SCAN+rVV10": {"a_b_c_A": [5.382, 5.19, 4.892], "volume_per_cation_site_A3": 34.16, "by_element": {"Gd": {"coordination": 7.1, "bond_A": 2.35, "bader_charge_e": 2.2}, "Zr": {"coordination": 6.3, "bond_A": 2.154, "bader_charge_e": 2.67}, "O": {"coordination": 3.1, "bond_A": 2.15, "bader_charge_e": -1.34}}, "mean_anion_shifts_from_fluorite_A": {"tetragonal_along_a": 0.372, "polar_along_c": 0.607, "antipolar_along_c": 0.606}, "mean_stress_in_the_plane_GPa": 8.5}, "gap_eV": {"r²SCAN+rVV10": 3.24, "HSE06": 4.36}}}}, "easiest_uniform_route": {"r²SCAN+rVV10": "with the layers changing roles", "HSE06": "with the layers changing roles"}, "lowest_free_path_found": {"search": "PET-MAD relaxed 14 paths, towards 3 reversed states. The one that was kept, by its r²SCAN+rVV10 top, began as the route with the layers changing roles, taken as a moving front. It has 2 high summits in PET-MAD, of which r²SCAN+rVV10 refined 1.", "barrier_meV_per_formula_unit": {"r²SCAN+rVV10": 10.7, "r²SCAN": 7.2, "PBEsol": 10.1, "LDA": 13.3, "HSE06": 4.7}, "PET-MAD": {"deepest_well_on_the_way_under_both_polar_states_meV_per_formula_unit": 56}, "r²SCAN+rVV10": {"barrier_eV_per_cell": 0.34, "barrier_over_the_lowest_uniform_one": 0.72, "rows_of_oxygen_at_the_top": {"under a fifth of the way": 10, "on their way": 6, "over four fifths of the way": 0}}, "top": {"r²SCAN+rVV10": {"a_b_c_A": [5.382, 5.19, 5.08], "angles_deg": [89.4, 92.0, 90.0], "volume_per_cation_site_A3": 35.45, "by_element": {"Gd": {"coordination": 7.1, "bond_A": 2.35, "bader_charge_e": 2.23}, "Zr": {"coordination": 6.2, "bond_A": 2.141, "bader_charge_e": 2.69}, "O": {"coordination": 3.2, "bond_A": 2.15, "bader_charge_e": -1.35}}, "mean_anion_shifts_from_fluorite_A": {"tetragonal_along_a": 0.35, "polar_along_c": 0.158, "antipolar_along_c": 0.2}, "mean_stress_in_the_plane_GPa": 6.4}, "gap_eV": {"r²SCAN+rVV10": 4.24, "HSE06": 5.35}}}, "changes": {"from": "ZrO2 with Gd on 6.25% of the cation sites and compensating vacancies on 1.56% of the O sites, as a (001) film at 0% biaxial strain", "the barrier to uniform reversal by the tetragonal structure, in meV per formula unit": {"r²SCAN+rVV10": -2.8, "HSE06": -3.1, "methods_agree_on_the_sign": "no among these, but there is no value in r²SCAN and PBEsol"}, "the barrier to uniform reversal with the layers changing roles, in meV per formula unit": "Not compared, as the two cases' bands pass by different structures halfway.", "the barrier to uniform reversal across the cation planes, in meV per formula unit": {"r²SCAN+rVV10": 2.7, "r²SCAN": 7.9, "PBEsol": 1.4, "LDA": -7.2, "HSE06": 9.7, "methods_agree_on_the_sign": "no"}, "the barrier on the lowest free path found, in meV per formula unit": {"r²SCAN+rVV10": -7.8, "r²SCAN": -11.3, "PBEsol": -8.9, "LDA": -2.8, "HSE06": -13.2, "methods_agree_on_the_sign": "yes"}, "the polarisation that reverses by the tetragonal structure, in μC/cm²": {"r²SCAN+rVV10": -6.5, "r²SCAN": -7.6, "PBEsol": -6.2, "LDA": -4.0, "methods_agree_on_the_sign": "yes"}, "the polarisation that reverses across the cation planes, in μC/cm²": {"r²SCAN+rVV10": 2.0, "r²SCAN": 2.9, "PBEsol": 1.6, "LDA": -0.5, "methods_agree_on_the_sign": "no"}}, "r²SCAN+rVV10_structure_at_the_top_with_the_layers_changing_roles": {"cell_A": [[10.765, 0.0, 0.0], [0.0, 10.379, 0.0], [-0.406, 0.061, 10.174]], "fractional_positions": {"Gd": "0.0112 0.0150 0.0158; 0.2368 0.5070 0.2516", "Zr": "0.0121 0.0044 0.5001; 0.0062 0.2554 0.2764; 0.9847 0.2425 0.7531; 0.0091 0.5075 0.9960; 0.0185 0.5131 0.5061; 0.9840 0.7393 0.2488; 0.9869 0.7567 0.7668; 0.2406 0.9889 0.2698; 0.2311 0.0066 0.7530; 0.2707 0.2331 0.0048; 0.2628 0.2382 0.4997; 0.2372 0.4894 0.7670; 0.2579 0.7389 0.9947; 0.2722 0.7393 0.5112; 0.5184 0.0090 0.0056; 0.5121 0.0133 0.4945; 0.4864 0.2594 0.2588; 0.4831 0.2443 0.7485; 0.5108 0.5059 0.9980; 0.5169 0.5160 0.5059; 0.4785 0.7469 0.2469; 0.4884 0.7604 0.7670; 0.7380 0.9928 0.2646; 0.7304 0.0051 0.7462; 0.7593 0.2324 0.9897; 0.7625 0.2419 0.4954; 0.7243 0.5269 0.2625; 0.7370 0.4925 0.7582; 0.7600 0.7376 0.9947; 0.7722 0.7430 0.5080", "O": "0.1680 0.1306 0.1350; 0.1158 0.1279 0.3791; 0.1405 0.1377 0.6241; 0.1157 0.1470 0.8734; 0.0539 0.4050 0.1650; 0.1530 0.3796 0.4153; 0.0660 0.3995 0.6761; 0.1727 0.4008 0.9335; 0.1230 0.6520 0.1174; 0.1073 0.6445 0.3820; 0.1706 0.6120 0.6194; 0.1092 0.6314 0.8680; 0.0715 0.9031 0.1983; 0.1798 0.9021 0.4394; 0.0677 0.9028 0.6689; 0.1685 0.8916 0.9092; 0.4175 0.1237 0.1228; 0.3636 0.1212 0.3722; 0.3920 0.1123 0.6227; 0.3619 0.1064 0.8757; 0.3386 0.3481 0.1586; 0.4166 0.3609 0.4180; 0.3182 0.3451 0.6663; 0.4202 0.3538 0.9080; 0.3918 0.6124 0.1212; 0.3708 0.6231 0.3831; 0.4199 0.6335 0.6267; 0.3583 0.6125 0.8733; 0.3157 0.8433 0.1654; 0.4176 0.8657 0.4059; 0.3205 0.8496 0.6793; 0.4231 0.8478 0.9317; 0.6673 0.1165 0.1188; 0.6135 0.1401 0.3724; 0.6408 0.1417 0.6237; 0.6079 0.1383 0.8747; 0.5990 0.3932 0.1601; 0.6657 0.4015 0.4134; 0.5671 0.4007 0.6697; 0.6705 0.3969 0.9194; 0.6316 0.6451 0.1277; 0.6148 0.6457 0.3755; 0.6666 0.6224 0.6216; 0.6077 0.6322 0.8760; 0.5708 0.9022 0.1762; 0.6744 0.9032 0.4287; 0.5675 0.9056 0.6638; 0.6657 0.8916 0.9067; 0.9009 0.1796 0.1281; 0.8641 0.1134 0.3763; 0.8911 0.1132 0.6255; 0.8520 0.1095 0.8739; 0.9084 0.3603 0.4082; 0.8190 0.3474 0.6635; 0.9144 0.3522 0.9152; 0.8741 0.5977 0.1276; 0.8612 0.6153 0.3792; 0.9169 0.6306 0.6235; 0.8569 0.6092 0.8729; 0.8221 0.8505 0.1619; 0.9199 0.8534 0.4131; 0.8204 0.8526 0.6718; 0.9163 0.8376 0.9259"}}, "notes_on_the_results": {"doubts": ["In r²SCAN the band by the tetragonal structure settled on another way than in r²SCAN+rVV10, so its top (21.6 meV per formula unit) isn't counted as this route's barrier.", "In PBEsol the band by the tetragonal structure settled on another way than in r²SCAN+rVV10, so its top (26.9 meV per formula unit) isn't counted as this route's barrier.", "In r²SCAN+rVV10 the band with the layers changing roles passes through a structure 40 meV per formula unit below both polar states. The barrier that is given counts from the start, and the climb out of that structure is larger.", "In LDA the band with the layers changing roles settled on another way than in r²SCAN+rVV10, so its top (20.3 meV per formula unit) isn't counted as this route's barrier.", "In PET-MAD the free path passes through a structure 56 meV per formula unit below both polar states. The barrier that is given counts from the start, and the climb out of that structure is larger.", "On the free path HSE06 has only a point at the r²SCAN+rVV10 top, and is much lower there. Its own top may lie elsewhere on that path and be higher."]}, "run_times": ["tighter r²SCAN+rVV10 relaxations of the phases in our DFT code, 6 runs (95 atoms): 49 to 278 s each on 8 vCPUs (AMD EPYC, Intel Xeon).", "one route's r²SCAN+rVV10 relaxations and elastic bands in our DFT code, with starts and steps from PET-MAD, 3 runs (95 atoms): 1,239 to 2,579 s each on 8 vCPUs (AMD EPYC, Intel Xeon).", "a search for paths with PET-MAD, and its r²SCAN+rVV10 saddles in our DFT code, 2 runs (95 atoms): 1,548 to 1,750 s each on 16 vCPUs (Intel Xeon).", "r²SCAN+rVV10 single points in our DFT code, with a search for lower electronic states and Bader charges (95 atoms): 1,102 s on 8 vCPUs (AMD EPYC).", "the phases, bands and saddle relaxed again in r²SCAN, in our DFT code, with steps from PET-MAD (95 atoms): 3,810 s on 8 vCPUs (Intel Xeon).", "tighter r²SCAN relaxations of the phases in our DFT code (95 atoms): 260 s on 8 vCPUs (AMD EPYC).", "r²SCAN single points in our DFT code, with a search for lower electronic states (95 atoms): 640 s on 8 vCPUs (AMD EPYC).", "the phases, bands and saddle relaxed again in PBEsol, in our DFT code, with steps from PET-MAD (95 atoms): 2,381 s on 8 vCPUs (AMD EPYC).", "tighter PBEsol relaxations of the phases in our DFT code (95 atoms): 196 s on 8 vCPUs (AMD EPYC).", "PBEsol single points in our DFT code, with a search for lower electronic states (95 atoms): 990 s on 8 vCPUs (Intel Xeon).", "the phases, bands and saddle relaxed again in LDA, in our DFT code, with steps from PET-MAD (95 atoms): 2,461 s on 8 vCPUs (AMD EPYC).", "tighter LDA relaxations of the phases in our DFT code (95 atoms): 262 s on 8 vCPUs (Intel Xeon).", "LDA single points in our DFT code, with a search for lower electronic states (95 atoms): 1,326 s on 8 vCPUs (Intel Xeon).", "HSE06 single points in our DFT code, with a search for lower electronic states (95 atoms): 3,840 s on 16 vCPUs (Intel Xeon).", "r²SCAN+rVV10 single points in our DFT code, with a search for lower electronic states and Berry phases (95 atoms): 2,717 s on 8 vCPUs (AMD EPYC).", "r²SCAN single points in our DFT code, with a search for lower electronic states and Berry phases (95 atoms): 2,603 s on 8 vCPUs (AMD EPYC).", "PBEsol single points in our DFT code, with a search for lower electronic states and Berry phases (95 atoms): 2,960 s on 8 vCPUs (Intel Xeon).", "LDA single points in our DFT code, with a search for lower electronic states and Berry phases (95 atoms): 4,204 s on 8 vCPUs (Intel Xeon).", "HSE06 single points in our DFT code, with a search for lower electronic states (95 atoms): 100 s on one H100."]}